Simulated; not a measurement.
{"formula": "Sr2CoN2", "space_group": "I4/mmm", "property": "electronic permittivity and Born charges", "method": {"name": "HSE06 perturbation theory, with the ions held, on the structure from r²SCAN, in its magnetic order and averaged over that order's domains", "program": "dft", "known_error": "In our tests of HSE06 on 15 magnetic insulators, beside four in which it gave no value or didn't finish, the electronic permittivity was typically 6% from the measured one, and no crystal's mean error was much over 10%, except in two compounds of Eu, whose values were 20 and 51% too high."}, "notes": ["The indices and the reflectance, at normal incidence, hold well below the gap and above the vibrations, and the polarisability is by Clausius and Mossotti's relation. A single permittivity is a mean over directions, and the single index and the reflectance follow from the mean electronic permittivity. The principal indices are listed lowest first, and the birefringence is their spread.", "Tensors have x along a and y in the plane of a and b, and a Born tensor is that of the atom at its site's listed position, with a row for each direction of the field.", "The structure's stability wasn't tested in HSE06.", "The remaining notes are on the crystal's structure and ground state.", "r²SCAN can choose the wrong magnetic order, or give one to a crystal that really has none."], "caution": "Some of these results are doubtful; see the notes after them.", "structure": {"cell": {"a": 3.829, "c": 12.648}, "sites": [["Sr", "4e", 0, 0, 0.3484], ["Co", "2a", 0, 0, 0], ["N", "4e", 0, 0, 0.1402]], "relaxed_in": "r²SCAN", "starting_structure": "a calculated one from the Materials Project"}, "values": {"electronic_permittivity": 5.73, "refractive_index": 2.39, "principal_refractive_indices": [2.316, 2.316, 2.545], "birefringence": 0.229, "reflectance_below_the_gap": 0.169, "electronic_polarisability_Å3_per_formula_unit": 13.6, "electronic_permittivity_tensor": [[5.36, 0, 0], [0, 5.36, 0], [0, 0, 6.48]], "born_charges_e": [{"site": "Sr", "mean": 2.54, "tensor": [[2.56, 0, 0], [0, 2.56, 0], [0, 0, 2.49]]}, {"site": "Co", "mean": 0.4, "tensor": [[-0.82, 0, 0], [0, -0.82, 0], [0, 0, 2.83]]}, {"site": "N", "mean": -2.73, "tensor": [[-2.15, 0, 0], [0, -2.15, 0], [0, 0, -3.9]]}]}, "ground_state": {"method": "r²SCAN", "program": "dft", "energy_above_hull_meV_per_atom": 0, "magnetic_order": "antiferromagnetic"}, "notes_on_the_results": {"notes": ["Where the gap without exact exchange is narrow or closed, as it is here, HSE06's electronic permittivity can be far off.", "The remaining notes are on the crystal's structure and ground state.", "Without a U, the gap in r²SCAN of a compound with moments on an open d shell can be several times too narrow."]}, "run_times": {"this_property": ["HSE06 single point (10 atoms, 60 k-points, spin-polarised): 22 s on 16 vCPUs (AMD EPYC).", "HSE06 DFPT permittivity and Born charges with their ground state (10 atoms, 60 k-points, further k-points of its own for the field's response, spin-polarised): 3.0 min on 32 vCPUs (AMD EPYC).", "Together these used 1.7 vCPU-hours."]}}